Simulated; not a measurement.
{"formula": "Ba2OSe", "space_group": "Cmc2_1", "property": "relaxed structure and formation energy", "method": {"name": "r²SCAN+rVV10", "program": "dft"}, "notes": ["A learned potential took the relaxation's first steps, and DFT finished it. No distortion of lower symmetry was looked for, except any that an order of spins or orbitals brings, so the crystal may be unstable against one.", "The hull is built from a list of measured and predicted phases of these elements, in the same method. Most of those were relaxed by a learned potential and then loosely by DFT, which in a few left the potential's cell as it was.", "A label such as Ba1 counts that element's sites, in the structure's order.", "The formation energy is relative to bcc Ba, O₂ molecules and trigonal Se.", "The gap in r²SCAN+rVV10 is typically 20 to 30% too narrow, by our tests."], "structure": {"cell": {"a": 4.408, "b": 16.903, "c": 6.823}, "sites": [["Ba", "4a", 0, 0.057, 0], ["Ba", "4a", 0, 0.3303, 0.0849], ["O", "4a", 0, 0.0808, 0.6406], ["Se", "4a", 0, 0.3194, 0.6038]], "relaxed_in": "r²SCAN+rVV10", "before_relaxation": {"source": "a calculated one from the Open Quantum Materials Database", "space_group": "Cmc2_1", "cell": {"a": 4.444, "b": 16.974, "c": 6.952}, "sites": [["Ba", "4a", 0, 0.0579, 0], ["Ba", "4a", 0, 0.3302, 0.0839], ["O", "4a", 0, 0.0811, 0.6415], ["Se", "4a", 0, 0.3202, 0.6094]]}}, "values": {"formation_energy_eV_per_atom": -2.47, "energy_above_hull_meV_per_atom": 142, "cohesive_energy_eV_per_atom": 4.97, "band_gap_eV": 2.3, "gap_is_direct": false, "least_direct_gap_eV": 2.44, "density_g_per_cm3": 4.83, "volume_Å3_per_atom": 31.78, "magnetic_order": "none", "dimensions_of_bonding": 3, "is_polar": true, "nearest_neighbours_Å": {"Ba–O": 2.48, "Ba–Se": 3.12}, "neighbours": {"Ba1": "2 O at 2.48 and 2.52 Å (122° apart) and 2 Se at 3.12 Å [BaO₂Se₂, with angles of 90, 97 and 122°]", "Ba2": "2 O at 2.70 Å (110° apart) and 4 Se (1 at 3.29, 2 at 3.36 and 1 at 3.55 Å) [BaO₂Se₄ octahedron, angles 82 to 110°]", "O": "4 Ba (1 at 2.48, 1 at 2.52 and 2 at 2.70 Å)", "Se": "6 Ba at 3.12 to 3.55 Å"}, "shortest_distances_of_other_pairs_Å": {"Ba–Ba": 3.92}, "lowest_mixture_of_other_formulas": [{"formula": "BaO", "space_group": "Fm-3m", "share_of_atoms": 0.5, "formation_energy_eV_per_atom": -2.831, "structure_is_from": "the Materials Project"}, {"formula": "BaSe", "space_group": "Fm-3m", "share_of_atoms": 0.5, "formation_energy_eV_per_atom": -2.395, "structure_is_from": "the Materials Project"}], "energy_above_that_mixture_meV_per_atom": 142}, "notes_on_the_results": {"notes": ["Through its 2 O and 2 Se, Ba1 shares edges with 3 Ba, and corners with 10 Ba (Ba–O/Se–Ba 90 to 164°). Through its 2 O and 4 Se, Ba2 shares edges with 9 Ba, and corners with 8 Ba (Ba–O/Se–Ba 101 to 174°).", "Another structure of this formula, one built by analogy with a form of Ba₂OTe, in space group P4/nmm, lies 114 meV per atom below the crystal. That structure has a formation energy of −2.584 eV per atom and 29.1 Å³ per atom, and is listed with 8 atoms in its primitive cell. On its own mesh of k-points, that structure's gap is 2.4 eV in r²SCAN+rVV10.", "No moments survive from a start with parallel spins.", "The band gap is indirect, from the zone-boundary point k = (0, 1, 0) to Γ. The least direct gap lies at Γ. Here k is in the reciprocal axes of the conventional cell."], "on_the_method": {"known_error": "On compounds with a large volume per atom in our tests, it missed measured formation enthalpies by 0.06 eV per atom and volumes by 1.7% on average. Its competing phases and elements may have used any of our builds. Put on one zero, their energies agreed within 0.13 meV per atom in nine of ten, but about one magnetic run in fifty ended in another state."}}, "run_times": {"relaxation_and_ground_state": ["The learned potential PET-MAD, first guess at the structure, which DFT may not use (8 atoms): 19 s on 4 vCPUs (AMD EPYC).", "r²SCAN+rVV10 single point, 2 runs (8 atoms): 12 s (48 k-points, spin-polarised) and 14 s (162 k-points) on 4 vCPUs.", "r²SCAN+rVV10 relaxation (8 atoms, 48 k-points, 6 steps): 20 s on 4 vCPUs (Intel Xeon).", "r²SCAN+rVV10 single point with band energies, 2 runs (8 atoms, 48 k-points): 11 s (bands at 8 k-points) and 23 s (bands at 63 k-points) on 4 vCPUs (AMD EPYC).", "Together these used 6.6 vCPU-minutes."]}}